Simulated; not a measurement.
{"formula": "AgVF5", "space_group": "C2/c", "property": "effective masses", "method": {"name": "r²SCAN+U without spin–orbit coupling or phonons, as the bare bands' conductivity masses, averaged over each edge's carriers at 300 K", "program": "The DFT code and BoltzTraP2 26.3.1"}, "notes": ["A carrier's mass is the harmonic mean over directions.", "The distance to the next band is the least at one k-point, among the states within 0.1 eV of the edge.", "The moments are held in their order, which a real crystal may have lost at 300 K. Another order, even of nearly the same energy, can halve or double a heavy mass.", "Values are capped at 50 mₑ. A heavier mass is only rough, and the interpolation's noise can make it far too light.", "These masses can depend strongly on the U, and with the same U two codes differed by a quarter in one of our tests. Real carriers in such a crystal may hop as small polarons, which are left out.", "Coordinates of k are in the reciprocal axes of the conventional cell.", "The remaining notes are on the crystal's structure and ground state.", "In our tests on five chlorides and bromides, the gap in r²SCAN with a U was up to 1.5 eV too narrow. We have tested no fluoride, whose gap may be several eV too narrow.", "r²SCAN+U can choose the wrong magnetic order, or give one to a crystal that really has none.", "A U can give moments to a compound with one d electron that really has none, as it does the metal SrVO₃, and VO₂, whose ions really pair."], "caution": "Some of these results are doubtful; see the notes after them.", "values": {"electron_mass_mₑ": 15, "electron_masses_by_direction_mₑ": {"along b": 7.8, "along c": 13, "normal to the bc plane": "over 50"}, "electron_density_of_states_mass_mₑ": 17, "effective_density_of_conduction_states_at_300_K_per_cm3": 1.8e+21, "conduction_bottom_at": "zone-boundary point k = (0.5, 0.5, 0)", "distance_to_the_next_conduction_band_of_its_spin_eV": 0.25, "hole_mass_mₑ": 3.2, "hole_masses_by_direction_mₑ": {"at 3° from [101]": 2.0, "at 2° from [10−1]": 2.4, "along b": "over 50"}, "hole_density_of_states_mass_mₑ": 6.2, "effective_density_of_valence_states_at_300_K_per_cm3": 3.9e+20, "valence_top_at": "near k = (0, 0.53, 0)", "distance_to_the_next_valence_band_of_its_spin_eV": 0.29}, "structure": {"cell": {"a": 7.625, "b": 8.066, "c": 7.473, "beta": 118.1}, "sites": [["Ag", "4a", 0, 0, 0], ["V", "4b", 0, 0.5, 0], ["F", "4e", 0, 0.4363, 0.25], ["F", "8f", 0.0462, 0.2913, 0.9612], ["F", "8f", 0.2265, 0.0378, 0.3585]], "relaxed_in": "r²SCAN+U (U = 1 eV on V)", "starting_structure": "a guess, made by putting other elements into another crystal's structure, and relaxing or resizing it with learned potentials"}, "ground_state": {"method": "r²SCAN+U", "program": "dft", "energy_above_hull_meV_per_atom": 0, "magnetic_order": "antiferromagnetic"}, "notes_on_the_results": {"notes": ["The conduction band comes within 0.02 eV of its bottom at a point near k = (0, 0.53, 0) too.", "Electrons, whose edge lies at the zone-boundary point k = (0.5, 0.5, 0): 7.82 mₑ along b, 12.7 along c and 2000 normal to the bc plane, with a harmonic mean of 14.5. Their band comes within 0.02 eV of that edge at a point near k = (0, 0.53, 0), where the gap counts as direct. Their density-of-states mass, with all bands and valleys, is 17.0 mₑ. At the edge's own wavevector, the next band of its spin lies 0.30 eV higher. Among the states within 0.1 eV of the edge, that vertical distance falls to about 0.25 eV.", "Holes, whose edge lies at a point near k = (0, 0.53, 0): 2.03 mₑ at 3° from [101], 2.37 at 2° from [10−1] and 64 along b, with a harmonic mean of 3.22. Their density-of-states mass, with all bands and valleys, is 6.19 mₑ. At the edge's own wavevector, the next band of its spin lies 0.43 eV lower. Among the states within 0.1 eV of the edge, that vertical distance falls to about 0.29 eV.", "The gap of these bands, 0.80 eV, is well under HSE06's, 2.36, but HSE06 can overstate the gaps of such compounds, so either may be the nearer."], "on_the_method": {"known_error": "We have no test on magnets or on bands as narrow as its electrons' and holes', whose masses depend strongly on the functional and the U, and whose real carriers often hop as small polarons."}}, "run_times": {"this_property": ["r²SCAN+U single point with band energies, 5 runs (14 atoms, 180 k-points, spin-polarised): from 13 s (bands at 1 k-point) to 42 s (bands at 320 k-points) on 16 vCPUs (AMD EPYC), summing to 2.7 min.", "BoltzTraP2, band interpolation and Boltzmann transport (14 atoms, 12 bands, 411 irreducible k-points): 5 s on 4 vCPUs (AMD EPYC).", "Together these used 43 vCPU-minutes."]}}